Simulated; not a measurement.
{"formula": "FeTe2", "space_group": "Pnnm", "property": "relaxed structure and ground state", "method": {"name": "HSEsol", "program": "dft", "in_general": "The crystal is relaxed with density functional theory in a plane-wave PAW code, using HSEsol, a hybrid of PBEsol with a quarter of exact exchange at short range, with spin. DFT starts from a learned potential's guess (PET-MAD or PET-OMat) where that lies near the starting structure, and from the starting structure too where the guess goes far. A few collinear magnetic orders are tried wherever a moment survives, and the relaxation keeps the starting symmetry unless such an order lowers it. All this is at 0 K, for perfectly ordered crystals, without zero-point energy, spin–orbit coupling, a Hubbard U or long-range dispersion forces. Here r²SCAN relaxes each crystal first and searches its magnetic orders. HSEsol then relaxes it again on a coarser k-mesh, and its energy is corrected to the usual mesh by the change that r²SCAN shows between the two. In HSE06, where we tested it, that leaves an error of about 2 meV per atom in an insulator, and up to 20 in a metal. Where both functionals give a crystal no moments and a gap of over 0.15 eV, and r²SCAN shows that the coarser mesh displaces its structure, that is corrected in the same way.", "caveats": ["If this gap lies between the filled and the empty d levels of Fe, a hybrid may overstate it, since in pyrite HSE06 sets such levels over 1 eV farther apart than GW does (Zhang and Jiang, 2021, Front. Chem. 9, 747972).", "Spin–orbit coupling, which is left out, may narrow this gap. In our tests on 257 tellurides, pooled over methods from PBE and r²SCAN to hybrids and G₀W₀, it took 0.2 eV off the gap in the median, and up to 0.6.", "HSEsol keeps HSE06's screening length, which HSE06's authors chose partly by its agreement with 13 solids' measured band gaps, and this crystal may have been among them."]}, "values": {"volume_Å3_per_atom": 20.42, "density_g_per_cm3": 8.43, "formation_energy_eV_per_atom": -0.088, "band_gap_eV": 1.22, "least_direct_gap_eV": 1.57, "magnetic_order": "none"}, "structure": {"cell": {"a": 5.166, "b": 6.178, "c": 3.838}, "sites": [["Fe", "2a", 0, 0, 0], ["Te", "4g", 0.2188, 0.3659, 0]], "relaxed_in": "HSEsol", "starting_structure": "a calculated one from the Materials Project", "before_relaxation": {"space_group": "Pnnm", "cell": {"a": 5.244, "b": 6.243, "c": 3.874}, "sites": [["Fe", "2a", 0, 0, 0], ["Te", "4g", 0.2243, 0.3628, 0]]}}, "notes_on_the_results": {"notes": ["Relaxed FeTe₂: space group Pnnm, 6 atoms in the primitive cell, 20.42 Å³ per atom, 8.43 g/cm³", "Neighbours: Fe has 6 Te (2 at 2.53 and 4 at 2.55 Å) [FeTe₆ octahedron, angles 82 to 98°]. Te has 3 Fe (1 at 2.53 and 2 at 2.55 Å) and 1 Te at 2.80 Å. The shortest Fe–Fe distance is 3.84 Å.", "Formation energy: −0.088 eV per atom, from ferromagnetic bcc Fe (space group Im-3m) and trigonal Te (space group P3_121).", "Magnetism: no moments. No lower state with moments came from a search in r²SCAN, or from a start with high spins in HSEsol.", "r²SCAN had relaxed the crystal to 21.19 Å³ per atom.", "Band gap (HSEsol): 1.22 eV, indirect, from a point near k = (0.31, 0, 0) to a point near k = (0, 0.4, 0). The least direct gap is 1.57 eV, at a point near k = (0.22, 0, 0). If this gap lies between the filled and the empty d levels of Fe, a hybrid may overstate it, since in pyrite HSE06 sets such levels over 1 eV farther apart than GW does (Zhang and Jiang, 2021, Front. Chem. 9, 747972). Spin–orbit coupling, which is left out, may narrow this gap. In our tests on 257 tellurides, pooled over methods from PBE and r²SCAN to hybrids and G₀W₀, it took 0.2 eV off the gap in the median, and up to 0.6. On this structure r²SCAN's gap is 0.45 eV, from a point near k = (0.31, 0, 0) to the zone-boundary point k = (0, 0.5, 0.5), and its least direct gap is 1.06 eV. Here k is in the reciprocal axes of the conventional cell."]}, "run_times": {"this_calculation": ["The learned potential PET-OMat, first guess at the structure, which DFT may not use (6 atoms): 9 s on 4 vCPUs (AMD EPYC).", "r²SCAN single point, 12 runs: from 7 s (6 atoms, 90 k-points, light settings) to 41 s (12 atoms, 5×5×5 k-mesh, spin-polarised, light settings) on 4 vCPUs (Intel Xeon), summing to 3.3 min.", "r²SCAN single point, 3 runs (spin-polarised): from 8 s (12 atoms, 112 k-points, light settings) to 19 s (12 atoms, 120 k-points, light settings) on 16 vCPUs, summing to 44 s.", "r²SCAN relaxation (6 atoms, 144 k-points, 6 steps): 14 s on 4 vCPUs (Intel Xeon).", "r²SCAN relaxation (6 atoms, 280 k-points, spin-polarised, 7 steps): 16 s on 16 vCPUs (Intel Xeon).", "HSEsol single point, 4 runs (6 atoms, 90 k-points): from 36 s to 2.5 min (spin-polarised) on 16 vCPUs, summing to 5.1 min.", "PBEsol+U single point, 6 runs (6 atoms, 24 k-points, spin-polarised): 6 to 16 s each on 4 vCPUs (Intel Xeon), summing to 61 s.", "PBEsol+U search for the lowest filling of the orbitals (6 atoms, 24 k-points, spin-polarised, light settings): 17 s on 4 vCPUs (Intel Xeon).", "HSEsol relaxation (6 atoms, 90 k-points, 7 steps): 3.5 min on 16 vCPUs (Intel Xeon).", "r²SCAN single point with band energies, 2 runs (6 atoms, 200 k-points): 15 s (bands at 43 k-points) and 16 s (bands at 199 k-points) on 4 vCPUs (Intel Xeon).", "HSEsol single point with band energies (6 atoms, 180 k-points, bands at 9 k-points): 84 s on 16 vCPUs (AMD EPYC).", "Together these used 3.3 vCPU-hours."]}}